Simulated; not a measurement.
{"formula": "NiSi2", "space_group": "Fm-3m", "property": "surface energy and work function", "of": {"face": "(1 0 0)", "termination": "half a plane of Ni, with 2 Si at 1.35 Å beneath it as cut"}, "method": {"name": "r²SCAN on a slab", "program": "dft", "known_error": "In our r²SCAN tests, work functions were 0.2 eV too low on average and up to 0.7 (37 faces of 16 crystals), and five elements' mean surface energies within 21% of measurement; compounds' are untested."}, "notes": ["The slab has no spin, so any moment that Ni would take up at the face is left out.", "The surface stress is rough: in our test on one face of a metal, it went from 0.8 to 1.9 N/m with the mesh and the thickness.", "The cut leaves half of one plane on each side, and a face that ends in a whole plane can have very different values. The measurements needn't be of this ending.", "The cut breaks 27.6 Ni–Si (2.33 Å) bonds per nm², for the two new faces together.", "The slab is bare and stoichiometric. A learned potential (PET-OMat) chose its cut and starting positions, from which r²SCAN relaxed it. A reconstruction may have been missed, and no other thickness was tried."], "structure": {"cell": {"a": 5.384}, "sites": [["Ni", "4a", 0, 0, 0], ["Si", "8c", 0.25, 0.25, 0.25]], "relaxed_in": "r²SCAN", "starting_structure": "a measured one from the Crystallography Open Database", "slab": {"atoms": 36, "thickness_A": 16.2, "surface_cell": {"a": 5.38, "b": 5.38, "gamma": 90.0}}}, "values": {"surface_energy_J_per_m2": 1.49, "work_function_eV": 4.79, "tensile_surface_stress_averaged_over_directions_N_per_m": 1.4, "outer_atoms_move_out_from_slab_middle_A": {"Ni": -0.44}}, "measured": ["The measured work function is 5.07 eV, on the (111) face, by photoemission, on an epitaxial film (Nishimura et al., 2006).", "A measured value depends on the face, and on how clean and flat the surface was.", "Measured on NiSi2 (Fm-3m): work function 5.03 eV."], "ground_state": {"method": "r²SCAN", "program": "dft", "energy_above_hull_meV_per_atom": 0, "magnetic_order": "none"}, "run_times": {"this_property": ["The learned potential PET-OMat, screening and relaxations of candidate slabs, 3 runs (at most 112 atoms): from 21 s (1 face) to 62 s (7 faces) on 16 vCPUs, summing to 1.8 min.", "r²SCAN relaxation in a fixed cell, 3 runs (cell with vacuum, 4 steps): from 10 s (15 atoms, 100 k-points) to 49 s (36 atoms, 49 k-points) on 16 vCPUs (AMD EPYC), summing to 87 s.", "r²SCAN single point, 4 runs: from 16 s (3 atoms, 4,725 k-points) to 36 s (6 atoms, 3,025 k-points) on 4 vCPUs, summing to 2.0 min.", "r²SCAN single point, 2 runs (cell with vacuum): 23 s (36 atoms, 121 k-points) and 40 s (24 atoms, 165 k-points) on 16 vCPUs.", "Together these used 77 vCPU-minutes.", "These runs were for 3 cuts of its faces together."]}}